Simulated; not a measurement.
{"formula": "Gd6CoCl10", "space_group": "P-1", "property": "Bader charges", "method": {"name": "r²SCAN+rVV10, with Bader's analysis of the density", "program": "our DFT code", "known_error": "In our tests on over 100 crystals, our DFT code's and VASP's mean charges of an element differed by 0.01 e in the median, and by about 0.3 e at most, in perchlorates, where our DFT code's match a calculation with all the electrons."}, "notes": ["Sites are numbered by element in the order of the structure's list, and are given only where an element's atoms differ by 0.05 e or more.", "A Bader charge is not an oxidation state: in a salt it's usually smaller, and in an alloy it also counts how the atoms share the space.", "Our own script averages the atoms' charges, and gives any maximum of the density on a bond between two like atoms of a non-metal or metalloid to those atoms.", "The remaining notes are on the crystal's structure and ground state.", "Without a U, the gap in r²SCAN+rVV10 of a compound with moments on an open d shell can be several times too narrow.", "r²SCAN+rVV10 can choose the wrong magnetic order, or give one to a crystal that really has none."], "structure": {"cell": {"a": 7.076, "b": 8.819, "c": 8.661, "alpha": 110.09, "beta": 107.58, "gamma": 97.09}, "sites": [["Gd", "2i", 0.021, 0.9005, 0.6974], ["Gd", "2i", 0.1368, 0.7488, 0.0515], ["Gd", "2i", 0.3799, 0.1977, 0.1541], ["Co", "1a", 0, 0, 0], ["Cl", "2i", 0.0935, 0.8308, 0.3735], ["Cl", "2i", 0.1926, 0.6392, 0.7313], ["Cl", "2i", 0.2557, 0.4576, 0.0806], ["Cl", "2i", 0.3733, 0.2831, 0.4789], ["Cl", "2i", 0.4439, 0.0783, 0.8234]], "relaxed_in": "r²SCAN+rVV10", "starting_structure": "a calculated one from the Materials Project"}, "values": {"mean_charges_e": {"Gd": 1.68, "Co": -2.37, "Cl": -0.77}, "charges_of_unlike_sites_e": {"Gd1": 1.62, "Gd2": 1.7, "Gd3": 1.71, "Cl1": -0.77, "Cl2": -0.77, "Cl3": -0.77, "Cl4": -0.74, "Cl5": -0.8}, "mean_basin_volumes_Å3": {"Gd": 18.3, "Co": 27.5, "Cl": 32.4}}, "ground_state": {"method": "r²SCAN+rVV10", "program": "our DFT code", "energy_above_hull_meV_per_atom": 0, "magnetic_order": "antiferromagnetic"}, "run_times": {"this_property": ["Our DFT code, r²SCAN+rVV10 single point with Bader charges (34 atoms, 60 k-points, spin-polarised): 4.2 min on 16 vCPUs (AMD EPYC)."]}}